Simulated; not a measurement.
{"formula": "Ti5TaIn2", "space_group": "I4/mmm", "property": "plasma frequency and Fermi velocity", "method": {"name": "r²SCAN", "program": "The DFT code and BoltzTraP2 26.3.1", "known_error": "In our tests on 28 metals, its plasma frequencies missed the measured ones by 13% in the median and were mostly too high, most of all in the magnets Fe and FeSn, at 1.7 and 2.6 times the measured."}, "notes": ["BoltzTraP2 interpolated the bands from 1155 irreducible k-points. The sums over the Fermi surface are at 300 K, without spin–orbit coupling. The plasma frequency is Drude's, unscreened. All electrons are taken to have one mean free path λ, which isn't calculated. Correlations that make electrons heavier are left out.", "These are the figures of the magnetic order that is given, and can change much with that order.", "The remaining notes are on the crystal's structure and ground state.", "r²SCAN can give a metal moments that are too large, or that the real one lacks, and can choose the wrong order."], "values": {"plasma_frequency_eV": 2.54, "rms_fermi_velocity_1e5_m_per_s": 2.46, "resistivity_times_mean_free_path_1e-16_ohm_m2": 21.8, "lowest_plasma_frequency_eV": 1.38, "highest_plasma_frequency_eV": 2.95, "resistivity_times_mean_free_path_along_best_axis_1e-16_ohm_m2": 16.5, "resistivity_times_mean_free_path_along_worst_axis_1e-16_ohm_m2": 61.3}, "structure": {"cell": {"a": 4.74, "c": 13.028}, "sites": [["Ti", "2a", 0, 0, 0], ["Ti", "8g", 0, 0.5, 0.1155], ["Ta", "2b", 0, 0, 0.5], ["In", "4e", 0, 0, 0.2504]], "relaxed_in": "r²SCAN", "starting_structure": "a calculated one from the Alexandria database"}, "ground_state": {"method": "r²SCAN", "program": "dft", "energy_above_hull_meV_per_atom": 20, "magnetic_order": "antiferromagnetic"}, "notes_on_the_results": {"notes": ["The plasma frequency is 2.95 eV in the ab plane and 1.38 along c, with a root mean square of 2.54. On their own k-mesh, these sums have 0.74 states per eV and atom at the Fermi level.", "The resistivity times λ is 16.5 × 10⁻¹⁶ Ω m² in the ab plane and 61.3 along c, with a harmonic mean of 21.8."]}, "run_times": {"this_property": ["r²SCAN single point with band energies, 10 runs (16 atoms, 400 k-points, spin-polarised): from 33 s (bands at 40 k-points) to 99 s (bands at 320 k-points) on 16 vCPUs, summing to 13 min.", "BoltzTraP2, band interpolation and Boltzmann transport, 5 runs (16 atoms): from 6 s (24 bands, 40 irreducible k-points) to 15 s (26 bands, 1,155 irreducible k-points) on 4 vCPUs (AMD EPYC), summing to 40 s.", "Together these used 3.5 vCPU-hours."]}}